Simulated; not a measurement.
{"formula": "Co2ZnAl3", "space_group": "P4/mmm", "property": "electric field gradients and quadrupole couplings", "method": {"name": "r²SCAN", "program": "dft", "known_error": "In our tests on 74 crystals, none a known magnet or with a U, 83 quadrupole couplings lay typically 10% from the measured ones, but small ones can be far off, and in four salts with nearly degenerate d orbitals Fe's Mössbauer splittings were mostly 1.6 to 3 times too large."}, "notes": ["The gradients are for atoms at rest. Vzz is the tensor's principal value of largest size. A coupling is the size of eQVzz/h, for the isotope's tabulated quadrupole moment Q (Stone, IAEA, INDC(NDS)-0833, 2021). A site's number counts its element's sites in the structure's order.", "The gradients are those of the magnetic state, whose order, uneven filling of the orbitals or slight distortion can give a site a gradient or an asymmetry that the structure's symmetry forbids. Where it makes a site's atoms differ, the largest is given. An NQR line leaves out the hyperfine field of that order, which would split it.", "The remaining notes are on the crystal's structure and ground state.", "r²SCAN puts the magnetic metals Cr, Fe and Co too low in energy beside many of their compounds, so one that has been made can seem unstable, most of all where that element is among its competing phases.", "r²SCAN can give a metal moments that are too large, or that the real one lacks, and can choose the wrong order."], "caution": "Some of these results are doubtful; see the notes after them.", "values": {"sites": {"Co": {"Vzz_1e21_V_per_m2": 0.95, "asymmetry": 0.0, "isotope": "59Co", "quadrupole_coupling_size_MHz": 9.66, "highest_NQR_line_MHz": 2.07}, "Zn": {"Vzz_1e21_V_per_m2": -2.13, "asymmetry": 0.0, "isotope": "67Zn", "quadrupole_coupling_size_MHz": 6.28, "highest_NQR_line_MHz": 1.88}, "Al1": {"Vzz_1e21_V_per_m2": -0.04, "asymmetry": 0.0, "Vzz_axis": "along c (towards a neighbouring Al)", "isotope": "27Al", "quadrupole_coupling_size_MHz": 0.143, "highest_NQR_line_MHz": 0.043}, "Al2": {"Vzz_1e21_V_per_m2": 0.92, "asymmetry": 0.0, "Vzz_axis": "along c (towards a neighbouring Al)", "isotope": "27Al", "quadrupole_coupling_size_MHz": 3.28, "highest_NQR_line_MHz": 0.983}}}, "structure": {"cell": {"a": 2.915, "c": 8.833}, "sites": [["Co", "2g", 0, 0, 0.3369], ["Zn", "1a", 0, 0, 0], ["Al", "1d", 0.5, 0.5, 0.5], ["Al", "2h", 0.5, 0.5, 0.1936]], "relaxed_in": "r²SCAN", "starting_structure": "a calculated one from the Alexandria database"}, "ground_state": {"method": "r²SCAN", "program": "dft", "energy_above_hull_meV_per_atom": 52, "magnetic_order": "antiferromagnetic"}, "notes_on_the_results": {"notes": ["By Löwdin's projections, Al1's p orbital along the axis of Vzz holds 0.78 electrons, and the two across it 0.81 each on average; Al2's p orbital along the axis of Vzz holds 0.90 electrons, and the two across it 0.87 each on average. These counts move charge from anions to cations, so they compare only between sites with like neighbours, and to about 0.03 electron. In our tests an imbalance of under 0.2 electron followed the gradient poorly.", "At Co and Zn, a coarser mesh of k-points may change the gradient by up to a quarter, or by 0.04 × 10²¹ V/m² where it is small."]}, "run_times": {"this_property": ["r²SCAN single point with electric field gradients, 2 runs (12 atoms, spin-polarised): 22 s (1,296 k-points) and 29 s (576 k-points) on 16 vCPUs.", "r²SCAN single point (12 atoms, 576 k-points, spin-polarised): 28 s on 16 vCPUs (AMD EPYC).", "Together these used 21 vCPU-minutes."]}}